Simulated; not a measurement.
{"formula": "CaLaCu2Ga2", "space_group": "P-3m1", "property": "optical response and colour of a metal", "method": {"name": "r²SCAN", "program": "dft", "known_error": "In our tests on 21 metals, its reflectance near 633 nm missed the measured one by 4 percentage points in the median, but by 19 to 28 in copper, TiN and AuAl₂, and in an earlier test by 38 in VN."}, "notes": ["The spectrum is that of independent particles, without local fields or spin–orbit coupling. The free electrons' damping isn't calculated, but taken as 0.1 eV. The transitions between bands are smeared by 0.1 eV, and their lifetimes, which would smooth peaks and dips, are left out.", "A reflectance is a flat surface's at normal incidence, and the colour is that of its mirror reflection in daylight. They and ε are means over polarisations. The film is free-standing and has that mean ε, and the sunlight is AM1.5G. The sphere is far smaller than the wavelength, and a value for a range is a mean over photon energy.", "r²SCAN puts the filled d bands of Cu too high, so any transitions from them begin too low, in a true metal by some tenths of an eV. r²SCAN misplaces the f levels of La, so the transitions from or to them are unreliable.", "The lowest plasmon is taken as the first energy at which ε₁ rises through zero with an ε₂ under 2, or under 5 if that zero is sharp. The strongest peak of energy loss can lie far higher. Over 8 eV ε₁ often grazes zero, so the plasmon can be many eV wide, and another zero could have counted. Its energy hasn't been tested against measurement."], "values": {"unscreened_plasma_energy_of_free_electrons_eV": 4.73, "least_unscreened_plasma_energy_over_polarisations_eV": 3.65, "polarisation_of_plasmon_and_onset": "across c", "lowest_plasmon_eV": 12.55, "interband_onset_eV": null, "reflectance_percent": {"450 nm": 45, "550 nm": 62, "633 nm": 70, "650 nm": 70}, "permittivity_at_633_nm": {"ε1": -11, "ε2": 10}, "interband_ε2": {"0.5 eV": 60, "0.75 eV": 39, "1 eV": 26, "1.25 eV": 24, "1.5 eV": 19, "2 eV": 9.0, "3 eV": 7.1, "5 eV": 6.4}, "plasmonic_quality_−ε1/ε2_at_633_nm": 1.1, "colour_CIELAB": {"L*": 83, "a*": 5, "b*": 15, "C*": 16}, "sunlight_absorbed_by_an_opaque_piece_percent": 34, "daylight_through_a_10_nm_film_percent": 46, "width_of_hyperbolic_range_eV": 0.0, "absorption_of_a_small_sphere_in_water_um2_per_um3": {"400 to 700 nm": 31, "700 to 1350 nm": 5.1}, "mean_interband_ε2_from_800_to_2500_nm": 31}, "structure": {"cell": {"a": 4.293, "c": 8.115}, "sites": [["Ca", "1a", 0, 0, 0], ["La", "1b", 0, 0, 0.5], ["Cu", "2d", "1/3", "2/3", 0.2388], ["Ga", "2d", "1/3", "2/3", 0.7551]], "relaxed_in": "r²SCAN", "starting_structure": "a calculated one from the Alexandria database"}, "ground_state": {"method": "r²SCAN", "program": "dft", "energy_above_hull_meV_per_atom": 55, "magnetic_order": "none"}, "notes_on_the_results": {"notes": ["The free electrons' plasma energy is 4.73 eV (5.2 across c and 3.7 along c). The plasmon is given for light polarised across c, where the crystal conducts best. That polarisation's ε₁ first rises through zero at 4.13 eV, but with an ε₂ of 4.6 that is too damped to count as a plasmon. With such a loss a zero counts only if its width is under a fifth of its energy, and this one's width is 2.89 eV. The lowest zero that is sharp, or has little loss, is the plasmon at 12.55 eV.", "Up to 8 eV, the mean ε₂ of the transitions between bands has a local peak of 7.2 at 5.3 eV. For light polarised across c, the ε₂ of the transitions between bands is already over 1 at 0.3 eV, the lowest energy that is looked at, so no onset is given. A clear window, in which it stays under 1 just above the plasmon, is looked for only where the plasmon lies under 5 eV.", "At 633 nm, by axis, ε is −14 + 9.3i across c and −6.4 + 12i along c. Depending on the polarisation, it reflects 76% across c and 59% along c, a contrast of 17 points.", "Between 0.5 and 5 eV, a small sphere of it in water absorbs with its most prominent peak at 3.37 eV, where its cross-section for each volume is 63 μm² per μm³ and ε is −2.1 + 4.6i for the polarisation that absorbs most. The sphere's plasmon needs ε₁ near −3.5 and a small ε₂.", "From 4.13 eV to 5.26 eV, ε₁ is negative for one polarisation and positive for another, and that is the widest of several such stretches. But to count as hyperbolic it has to be larger in size than ε₂ in both, and no such range is 0.05 eV wide. Within that stretch it comes nearest at 4.89 eV, where ε is 1.9 + 6.5i across c and −1.7 + 5.8i along c."]}, "run_times": {"this_property": ["r²SCAN single point with independent-particle optics (6 atoms, 576 k-points, 99 bands, k·p interpolation between the k-points): 54 s on 4 vCPUs (AMD EPYC)."]}}